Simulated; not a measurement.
{"reaction": "[Ni(C₃H₄N₂)₂(H₂O)₄]²⁺ ⇌ [Ni(C₃H₄N₂)₂(OH)(H₂O)₃]⁺ + H⁺", "what": "Loss of a proton from Ni(II) with 2 × imidazole, at a net charge of +2", "ligand": {"name": "imidazole", "as_a_neutral_molecule": "C₃H₄N₂", "SMILES_without_its_movable_protons,_and_with_its_donors_numbered": "c1c[n-:1]c[n:2]1"}, "about": "An equilibrium in water at 25 °C and infinite dilution, of the sort that decides what wet etches, cleans and polishes dissolve and keep in solution. A complex here has one central atom, and is given in its lowest form found, with whatever number of bound waters that has. Ions and ligands are crossed to fill series, so many of these species would really precipitate, polymerise or react further, or form too slowly to be seen, and none of that is considered.", "series": ["Loss of a proton from M(II) with 2 × imidazole, at a net charge of +2", "Loss of a proton from Ni(II) with 2 × L, at a net charge of +2", "Loss of a proton from Ni(II) with n × imidazole, at a net charge of +2", "Loss of a proton from Ni(II) with 2 × imidazole, at a net charge of q"], "method": {"solvent": "There are two models of the water, both inside a continuum. The fuller one gives each solute 12 explicit outer waters, beyond any that are bound to its centre. The other has no outer waters. The continuum has no hydrogen bonds, and hydrates small or highly charged ions too weakly, so without outer waters a reaction that neutralises charge is often too favourable by many powers of ten.", "structures": "The learned potential OrbMol-v2, with a cheap continuum and corrections from DFT, searched the number of bound waters, the donors, the protons' places, the shape and the conformation. The lowest forms were then relaxed in B3LYP-D4 by PySCF, in C-PCM water with SMD's radii, with def2-SVP on H to F, def2-TZVP on heavier atoms (less the main groups' f functions), and diffuse functions on N, chalcogens and halogens. They were ranked by their free energy in ωB97M-V, the main method, less 8 kJ/mol for each bound water, which is our estimate of its gain from outer waters. The lowest was given outer waters, as were any close second and any likely form with one or two more bound waters, which may last only among outer ones. The lowest of those was then taken, by that method and the potential's vibrations, or by DFT's own where those were in doubt. It's used in every method. The model with no outer waters uses the form from which that cluster was begun, which needn't be its own lowest. Except under its clusters, a species is described below as it is with no outer waters.", "outer_waters": "The learned potential searched about 250 arrangements of the outer waters on that form, and B3LYP-D4 relaxed the whole of the likeliest cluster in which the solute keeps its protons and ligands. Its vibrations are from one-sided differences of DFT's forces, less the potential's estimate of their anharmonic error. A solute X has the chemical potential of X(H₂O)₁₂, less that of (H₂O)₁₂ at a twelfth of the liquid's concentration. One minimum so stands for the liquid's many arrangements. Bound waters may come off as it relaxes, which leaves more than 12 outer ones, and those further ones are subtracted at water's own chemical potential. The solute's conformation isn't searched again among the waters, so it may keep an inner hydrogen bond that they would really open. A free ligand, or an ion with only water's ligands, usually has the mean of two or three independent searches. Any CCSD(T) value with outer waters is ωB97M-V's, plus what CCSD(T) changes in the reaction without them, in which each proton is for this counted as H₃O⁺ less H₂O. There is none if a species has another form among the waters.", "free_energies": "All methods share the terms for nuclear motion: a rigid rotor with B3LYP-D4's unscaled harmonic vibrations, from differences of its forces, with Grimme's free-rotor entropy for modes under about 100 cm⁻¹. Small imaginary wavenumbers, which waters' nearly free turns often give, count as real. The terms include the spin's multiplicity and the symmetry number, which for a complex and its clusters is that of its donors on the nearest ideal polyhedron, halved if it's chiral and its ligand isn't. A linear complex has the whole molecule's, if that is larger. Other forms, conformers and orbital degeneracy aren't counted. Solutes are at 1 mol/L, and water is the pure liquid.", "energies": "Final energies are single points by PySCF, in the def2-TZVPD basis with density fitting, in SMD's continuum of water at 25 °C, with SMD18's radii for Br and I and at least 2 Å for each metal. Elements past Kr have def2's scalar-relativistic core potentials, and there is no other relativity, no spin–orbit coupling and no counterpoise correction. The second continuum is C-PCM, with 1.2 times the van der Waals radii (1.32 Å for H, and at least 2.4 Å for metals) and no surface tensions. The values in a vacuum are on the same structures. There most ions with two or more negative charges don't bind their last electrons, which only the basis holds in. Open shells are unrestricted. Several fillings of the centre's open shell were tried where its levels lie close. ", "water": "With outer waters, a water molecule's chemical potential is the step from (H₂O)₁₂ to (H₂O)₁₃, by the means of about 16 searches of each. Without them, it's that of one molecule in the continuum, at 55.34 mol/L.", "protons": "With outer waters, the proton's chemical potential is calculated, as the step from (H₂O)₁₂ to H⁺(H₂O)₁₂. Without them it isn't calculated: its hydration free energy is −1112.5 kJ/mol, which Tissandier and colleagues derived from measurements (as given by Kelly, Cramer and Truhlar, J. Phys. Chem. B 111, 408).", "properties": "Charges, spins and Wiberg's bond orders are of ωB97M-V's orbitals in SMD, in intrinsic atomic orbitals that are built on the free atoms' Hartree–Fock orbitals. The frontier levels are that calculation's too, where the lowest empty one is often a diffuse state, and the dipole is about the centre of mass.", "tests": "Of 464 species that were searched again with twice the starts, 13 came out over 14 kJ/mol lower with outer waters, which is 2.5 powers of ten in a constant, and 13 as much higher. The largest fall was 25 kJ/mol. Of 925 searches of outer waters on ions that had several, 1 ended over 25 kJ/mol above their middle one, or the lower of two. Such a stray is left out, but wouldn't be noticed in a complex with a ligand, which nearly always has only one. In 189 reactions with no outer waters, ωB97M-V/def2-QZVPPD was 2.9 kJ/mol from the main method on average (4.2% of their free energies' mean size). In 189 reactions with no outer waters, ωB97M-V by Psi4 was 0.9 kJ/mol from the main method on average (1.3% of their free energies' mean size).", "runs": "The runs below include those on rival forms, whose warnings needn't apply to the forms that are used."}, "results": [{"model": "with 12 outer waters", "equation": "[Ni(C₃H₄N₂)₂(H₂O)₄]²⁺ ⇌ [Ni(C₃H₄N₂)₂(OH)(H₂O)₃]⁺ + H⁺", "known_error": "Against 183 pKa values of complexes and oxoacids that were measured, or follow from measured constants, ωB97M-V's values with 12 outer waters were 1.6 powers of ten off on average (26% of their mean size), with a mean error of −0.3. The other methods' average misses were: PBE0-D3(BJ) 2.2, r²SCAN-D4 2.6, CCSD(T) 2.1 (on 81). Between like-charged cases that differ only in the ion or the ligand, the 1548 changes were off by 55% of their measured mean size, and 90% of the 1221 of a power of ten or more had the right sign. Within one oxidation state, the 563 changes were off by 80% of their measured mean size, and 85% of the 362 of a power of ten or more had the right sign. The check of ωB97M-V, whose marks were 2 powers of ten, 50% and 85%, was missed. For the 27 with this case's charges, the mean error was −0.4, with a standard deviation of 1.6. For the 4 with this ion, the mean error was +0.1. Too few have this ligand to give an error for those.", "scatter": "Independent searches of one solute's outer waters scatter by about 6 kJ/mol, which here is a standard deviation of about 1.4 in the value.", "pKa": {"ωB97M-V": 9.4, "PBE0-D3(BJ)": 7.4, "r²SCAN-D4": 6.5}, "agreement": "The 3 methods agree in sign, and span 2.9, or 31% of ωB97M-V's value. They share the structures and the model of the water, whose errors aren't in that spread."}, {"model": "with no outer waters", "equation": "[Ni(C₃H₄N₂)₂(H₂O)₄]²⁺ ⇌ [Ni(C₃H₄N₂)₂(OH)(H₂O)₃]⁺ + H⁺", "known_error": "Against 184 pKa values of complexes and oxoacids that were measured, or follow from measured constants, ωB97M-V's values with no outer waters were 3.7 powers of ten off on average (61% of their mean size), with a mean error of −1.6. The other methods' average misses were: PBE0-D3(BJ) 3.7, r²SCAN-D4 3.6, LC-ωPBE-D3(BJ) 3.8, CCSD(T) 4.3 (on 98). Between like-charged cases that differ only in the ion or the ligand, the 1583 changes were off by 91% of their measured mean size, and 87% of the 1256 of a power of ten or more had the right sign. Within one oxidation state, the 564 changes were off by 118% of their measured mean size, and 85% of the 363 of a power of ten or more had the right sign. The check of ωB97M-V, whose marks were 2 powers of ten, 50% and 85%, was missed. For the 27 with this case's charges, the mean error was −3.1, with a standard deviation of 2.6. For the 4 with this ion, the mean error was +0.1. Too few have this ligand to give an error for those.", "pKa": {"ωB97M-V": 11.6, "PBE0-D3(BJ)": 13.9, "r²SCAN-D4": 12.2, "LC-ωPBE-D3(BJ)": 14.3}, "agreement": "The 4 methods agree in sign, and span 2.7, or 23% of ωB97M-V's value. They share the structures and the model of the water, whose errors aren't in that spread.", "in_another_continuum": {"ωB97M-V in C-PCM": 10.0}}], "free_energy's_parts_kJ_per_mol": {"ωB97M-V energy in a vacuum": 755.2, "ωB97M-V SMD solvation": 477.0, "the protons' cited hydration": -1112.5, "B3LYP-D4 nuclear motion, with spin and symmetry": -53.3, "total with no outer waters": 66.4, "ωB97M-V change to the model with outer waters": -12.8, "total with 12 outer waters": 53.6}, "species": [{"species": "[Ni(C₃H₄N₂)₂(H₂O)₄]²⁺", "spin": "triplet", "spins_tried": ["triplet", "singlet"], "ωB97M-V_⟨S²⟩": 2.004, "coordination_number": 6, "shape": "octahedral", "opposite_each_other": ["H₂O and H₂O", "H₂O and ring N of C₃H₄N₂", "H₂O and ring N of C₃H₄N₂"], "bonds_to_the_centre": [{"donor": "ring N of C₃H₄N₂", "B3LYP-D4_lengths_Å": [2.044, 2.046], "ωB97M-V_bond_orders": [0.24, 0.24]}, {"donor": "H₂O", "B3LYP-D4_lengths_Å": [2.13, 2.13, 2.134, 2.142], "ωB97M-V_bond_orders": [0.15, 0.14, 0.14, 0.14]}], "ωB97M-V_charges_e": {"Ni": 1.37, "C₃H₄N₂, on average": 0.14, "H₂O, on average": 0.09}, "ωB97M-V_spin_on_the_centre": 1.76, "the_ligands'_movable_protons_are_on": {"ring N": 2}, "most_positive_proton": {"on": "O", "ωB97M-V_charge_e": 0.431, "B3LYP-D4_bond_length_Å": 0.971}, "ωB97M-V_levels_eV": {"highest filled": -9.182, "lowest empty": 0.516}, "ωB97M-V_dipole_D": 4.43, "ωB97M-V_SMD_solvation_energy_kJ_per_mol": -760.2, "B3LYP-D4_zero_point_energy_kJ_per_mol": 644.7, "symmetry_number": 2, "searched": {"relaxations by the learned potential": 1320, "constitutions ranked by DFT": 31, "forms that DFT began to relax": 21}, "B3LYP-D4_harmonic_wavenumbers_cm⁻¹": "54i 25 41 52 63 79 80 86 107 131 137 146 148 154 163 178 184 202 214 226 236 276 296 312 324 426 433 446 471 570 579 586 590 618 620 661 662 690 692 760 761 857 858 889 889 933 934 959 961 1075 1076 1098 1099 1138 1141 1200 1204 1281 1282 1378 1379 1456 1457 1536 1538 1578 1579 1582 1583 1587 1587 3267 3270 3283 3285 3290 3291 3596 3598 3749 3750 3753 3755 3825 3826 3827 3831", "B3LYP-D4_atoms_Å": "Ni 0.000 0.000 0.000; C -2.066 -3.680 -0.411; C -1.831 -2.477 0.209; N -0.821 -1.816 -0.462; C -0.449 -2.600 -1.466; N -1.181 -3.733 -1.464; H -2.767 -4.483 -0.200; H -2.315 -2.050 1.083; H 0.330 -2.385 -2.193; C 4.138 -0.910 -0.039; C 3.071 -0.079 -0.272; N 1.909 -0.722 0.108; C 2.262 -1.917 0.563; N 3.601 -2.063 0.490; H 5.206 -0.788 -0.198; H 3.062 0.927 -0.684; H 1.590 -2.684 0.941; O 0.243 0.501 -2.056; O 0.638 1.987 0.482; O -1.931 0.901 -0.125; O -0.297 -0.312 2.086; H -1.088 -4.496 -2.132; H 4.122 -2.890 0.778; H -0.440 1.120 -2.362; H 1.088 0.930 -2.268; H 1.265 2.016 1.222; H 1.099 2.423 -0.253; H -2.028 1.678 0.449; H -2.684 0.327 0.090; H 0.532 -0.282 2.591; H -0.870 0.354 2.500", "its_clusters_with_outer_waters": [{"hydrogen_bonds_given_to_the_outer_waters": 9, "hydrogen_bonds_taken_from_them": 1, "ωB97M-V_charge_on_them_e": 0.51, "B3LYP-D4_bonds_to_the_centre_Å": {"ring N of C₃H₄N₂": [2.051, 2.064], "H₂O": [2.112, 2.128, 2.142, 2.147]}, "ωB97M-V_chemical_potential_less_that_with_no_outer_waters_kJ_per_mol": -18.6}], "the_first_cluster's_B3LYP-D4_atoms_Å": "Ni 0.000 0.000 0.000; C -2.446 -3.450 -0.339; C -1.961 -2.359 0.343; N -1.033 -1.714 -0.447; C -0.956 -2.401 -1.580; N -1.795 -3.456 -1.551; H -3.178 -4.207 -0.071; H -2.218 -2.000 1.336; H -0.312 -2.165 -2.424; C 3.985 -1.182 -0.927; C 2.947 -0.284 -0.936; N 1.848 -0.859 -0.332; C 2.207 -2.080 0.035; N 3.493 -2.310 -0.308; H 5.005 -1.123 -1.298; H 2.920 0.728 -1.331; H 1.577 -2.809 0.540; O -0.030 0.619 -2.036; O 0.952 1.846 0.547; O -1.856 0.905 0.446; O 0.202 -0.526 2.067; H -1.920 -4.150 -2.309; H 4.005 -3.173 -0.136; H -0.929 0.859 -2.365; H 0.490 1.446 -2.126; H 1.769 1.621 1.047; H 1.192 2.403 -0.231; H -1.966 1.882 0.535; H -2.618 0.585 -0.082; H 1.076 -0.165 2.335; H -0.447 -0.051 2.636; O 0.208 1.104 5.992; H 0.550 0.217 6.181; H -0.443 0.979 5.259; O -2.085 -5.345 -3.665; H -1.899 -6.260 -3.400; H -2.974 -5.381 -4.054; O 1.887 2.630 4.483; H 1.360 2.094 5.131; H 2.496 3.170 5.008; O -1.530 3.887 -1.857; H -1.928 3.073 -2.235; H -1.777 3.862 -0.904; O -2.216 3.608 0.804; H -1.616 3.754 1.561; H -3.124 3.832 1.120; O -4.757 4.206 1.673; H -5.377 3.469 1.551; H -5.152 4.938 1.174; O -3.969 -0.072 -1.105; H -4.887 0.132 -0.870; H -3.910 -1.041 -1.102; O -2.502 1.425 -2.873; H -3.134 0.884 -2.345; H -2.755 1.309 -3.801; O -0.164 3.194 2.666; H 0.232 2.751 1.878; H 0.565 3.221 3.323; O 2.583 0.889 2.490; H 3.489 0.550 2.533; H 2.476 1.510 3.252; O 1.064 3.157 -1.806; H 0.153 3.555 -1.868; H 1.673 3.758 -2.260; O -1.368 1.011 3.741; H -2.336 1.022 3.704; H -1.063 1.867 3.339"}, {"species": "[Ni(C₃H₄N₂)₂(OH)(H₂O)₃]⁺", "spin": "triplet", "spins_tried": ["triplet", "singlet"], "ωB97M-V_⟨S²⟩": 2.004, "coordination_number": 6, "shape": "octahedral", "opposite_each_other": ["H₂O and H₂O", "H₂O and ring N of C₃H₄N₂", "OH and ring N of C₃H₄N₂"], "bonds_to_the_centre": [{"donor": "ring N of C₃H₄N₂", "B3LYP-D4_lengths_Å": [2.053, 2.06], "ωB97M-V_bond_orders": [0.21, 0.23]}, {"donor": "OH", "B3LYP-D4_lengths_Å": [2.029], "ωB97M-V_bond_orders": [0.24]}, {"donor": "H₂O", "B3LYP-D4_lengths_Å": [2.149, 2.177, 2.226], "ωB97M-V_bond_orders": [0.14, 0.13, 0.12]}], "ωB97M-V_charges_e": {"Ni": 1.35, "C₃H₄N₂, on average": 0.13, "H₂O, on average": 0.05, "OH": -0.75}, "ωB97M-V_spin_on_the_centre": 1.75, "the_ligands'_movable_protons_are_on": {"ring N": 2}, "most_positive_proton": {"on": "O", "ωB97M-V_charge_e": 0.427, "B3LYP-D4_bond_length_Å": 0.971}, "ωB97M-V_levels_eV": {"highest filled": -9.111, "lowest empty": 0.645}, "ωB97M-V_dipole_D": 9.54, "ωB97M-V_SMD_solvation_energy_kJ_per_mol": -283.2, "B3LYP-D4_zero_point_energy_kJ_per_mol": 609.9, "symmetry_number": 1, "searched": {"relaxations by the learned potential": 440, "constitutions ranked by DFT": 23, "forms that DFT began to relax": 18}, "other_forms": [{"form": "[Ni(C₃H₃N₂)(C₃H₄N₂)(H₂O)₄]⁺", "spin": "triplet", "shape": "octahedral", "donors": {"ring N of C₃H₃N₂": 1, "ring N of C₃H₄N₂": 1, "H₂O": 4}, "the_ligands'_movable_protons_are_on": {"ring N": 1}, "free_energy_above_it_with_no_outer_waters_kJ_per_mol": {"ωB97M-V": 0.7, "PBE0-D3(BJ)": 3.2, "r²SCAN-D4": 5.8, "LC-ωPBE-D3(BJ)": 7.6}}, {"form": "[Ni(C₃H₄N₂)₂(OH)(H₂O)]⁺", "spin": "singlet", "shape": "square planar", "donors": {"ring N of C₃H₄N₂": 2, "OH": 1, "H₂O": 1}, "the_ligands'_movable_protons_are_on": {"ring N": 2}, "free_energy_above_it_with_no_outer_waters_kJ_per_mol": {"ωB97M-V": 49.3, "PBE0-D3(BJ)": 44.3, "r²SCAN-D4": 35.6, "LC-ωPBE-D3(BJ)": 15.9}}], "B3LYP-D4_harmonic_wavenumbers_cm⁻¹": "21 33 40 50 66 68 86 112 114 126 133 141 160 172 181 197 210 216 222 245 269 282 283 407 415 435 439 502 517 544 610 614 652 660 670 686 689 759 760 786 854 854 887 888 933 933 957 959 1074 1075 1098 1099 1137 1139 1199 1201 1281 1281 1379 1380 1454 1456 1534 1536 1568 1576 1577 1579 1579 3266 3270 3273 3280 3282 3289 3290 3598 3599 3752 3753 3803 3818 3828 3832", "B3LYP-D4_atoms_Å": "Ni 0.000 0.000 0.000; C 0.399 -4.015 -1.305; C -0.151 -2.758 -1.358; N 0.412 -1.977 -0.368; C 1.285 -2.742 0.273; N 1.304 -3.980 -0.267; H 0.231 -4.910 -1.898; H -0.903 -2.366 -2.038; H 1.908 -2.441 1.112; C -0.078 1.417 -4.009; C -0.578 1.334 -2.733; N 0.235 0.510 -1.982; C 1.209 0.101 -2.782; N 1.052 0.629 -4.015; H -0.416 1.952 -4.893; H -1.461 1.808 -2.312; H 2.024 -0.566 -2.510; O -0.181 -0.507 2.109; O -2.107 -0.326 -0.274; O -0.196 1.912 0.650; O 2.079 0.646 0.464; H 1.890 -4.752 0.044; H 1.668 0.469 -4.809; H -0.754 -1.272 2.280; H -0.604 0.235 2.569; H -2.610 0.389 0.148; H -2.420 -1.139 0.155; H -0.375 2.512 -0.087; H 2.379 0.299 1.318; H 1.536 1.452 0.682", "forms_compared_with_outer_waters": {"about": "Each is from its own search, and as DFT left it. Their free energies are by ωB97M-V and the learned potential's vibrations, and are unsure by about 10 kJ/mol. ", "forms": [{"form": "[Ni(C₃H₄N₂)₂(OH)(H₂O)₃]⁺", "spin": "triplet", "shape": "octahedral", "donors": {"ring N of C₃H₄N₂": 2, "H₂O": 3, "OH": 1}, "the_ligands'_movable_protons_are_on": {"ring N": 2}, "free_energy_kJ_per_mol": 0}, {"form": "[Ni(C₃H₃N₂)(C₃H₄N₂)(H₂O)₄]⁺", "spin": "triplet", "shape": "octahedral", "donors": {"ring N of C₃H₃N₂": 1, "ring N of C₃H₄N₂": 1, "H₂O": 4}, "the_ligands'_movable_protons_are_on": {"ring N": 1}, "free_energy_kJ_per_mol": 16}]}, "its_clusters_with_outer_waters": [{"hydrogen_bonds_given_to_the_outer_waters": 8, "hydrogen_bonds_taken_from_them": 4, "ωB97M-V_charge_on_them_e": 0.1, "B3LYP-D4_bonds_to_the_centre_Å": {"ring N of C₃H₄N₂": [2.065, 2.07], "OH": [2.059], "H₂O": [2.14, 2.165, 2.231]}, "ωB97M-V_chemical_potential_less_that_with_no_outer_waters_kJ_per_mol": -38.5}], "the_first_cluster's_B3LYP-D4_atoms_Å": "Ni 0.000 0.000 0.000; C 0.907 -3.839 -1.590; C 0.263 -2.626 -1.600; N 0.669 -1.892 -0.506; C 1.542 -2.645 0.151; N 1.712 -3.829 -0.474; H 0.866 -4.690 -2.266; H -0.457 -2.235 -2.315; H 2.060 -2.369 1.067; C -0.408 1.361 -4.018; C -0.904 1.113 -2.760; N 0.108 0.620 -1.967; C 1.194 0.569 -2.728; N 0.922 1.010 -3.974; H -0.876 1.748 -4.919; H -1.909 1.262 -2.379; H 2.175 0.222 -2.415; O -0.142 -0.754 2.095; O -2.011 -0.772 -0.212; O -0.700 1.811 0.685; O 2.018 0.641 0.315; H 2.342 -4.589 -0.165; H 1.597 1.072 -4.755; H -0.642 -1.601 2.042; H -0.724 -0.126 2.582; H -2.645 -0.332 0.413; H -1.935 -1.680 0.157; H 0.074 2.388 0.750; H 2.300 0.452 1.239; H 2.080 1.617 0.183; O 0.047 4.224 -1.914; H 0.086 3.701 -2.731; H -0.814 3.963 -1.503; O -1.776 1.297 2.917; H -1.314 1.627 2.053; H -1.641 1.975 3.595; O -2.252 3.376 -0.622; H -1.663 2.727 -0.080; H -2.495 4.080 -0.003; O 2.058 3.313 -0.266; H 2.152 3.973 0.437; H 1.327 3.647 -0.845; O -4.555 1.820 -0.734; H -4.368 1.073 -1.345; H -3.751 2.391 -0.772; O -1.773 -2.912 1.531; H -1.594 -3.863 1.498; H -2.682 -2.803 1.911; O 2.446 -0.342 2.863; H 1.497 -0.587 2.746; H 2.460 0.267 3.617; O -4.238 -2.209 2.449; H -4.230 -1.300 2.067; H -4.988 -2.656 2.028; O 2.732 1.212 -6.170; H 3.503 1.772 -5.986; H 3.112 0.361 -6.440; O -3.860 0.327 1.467; H -3.258 0.828 2.067; H -4.201 0.955 0.783; O -3.927 -0.518 -2.206; H -3.526 -0.355 -3.073; H -3.166 -0.696 -1.606; O 3.437 -5.959 0.336; H 3.271 -6.269 1.240; H 4.377 -5.716 0.332"}], "run_times": ["a search by a learned potential (OrbMol-v2, with a cheap continuum), with single points by B3LYP-D4 in C-PCM water in PySCF, 2 runs (28 to 31 atoms): 333 to 617 s each on 16 vCPUs (AMD EPYC, Intel Xeon).", "relaxation of the likeliest forms by B3LYP-D4 in C-PCM water, in PySCF, 4 runs (30 to 31 atoms): 1,057 to 2,224 s each on 16 vCPUs (AMD EPYC).", "a search by a learned potential (OrbMol-v2, with a cheap continuum), with single points and forces by B3LYP-D4 in C-PCM water in PySCF, 6 runs (28 to 31 atoms): 535 to 947 s each on 16 vCPUs (AMD EPYC, Intel Xeon).", "relaxation of the likeliest forms by B3LYP-D4 in C-PCM water, in PySCF (25 atoms): 999 s on 8 vCPUs (AMD EPYC).", "a search by a learned potential (OrbMol-v2, with a cheap continuum), with single points by B3LYP-D4 in C-PCM water in PySCF (3 atoms): 18 s on 8 vCPUs (AMD EPYC).", "relaxation of the likeliest forms by B3LYP-D4 in C-PCM water, in PySCF (3 atoms): 17 s on 4 vCPUs (AMD EPYC).", "vibrations by B3LYP-D4 in C-PCM water, in PySCF (3 atoms): 5 s on 4 vCPUs (AMD EPYC).", "def2-TZVPD single points in PySCF, in four functionals in SMD water, and in ωB97M-V also in C-PCM and a vacuum, 6 runs (3 to 25 atoms): 11 to 1,684 s each on 4 vCPUs (AMD EPYC).", "def2-TZVPD single points in PySCF, in four functionals in SMD water, and in ωB97M-V also in C-PCM and a vacuum, 8 runs (27 to 31 atoms): 974 to 1,520 s each on 8 vCPUs (AMD EPYC).", "vibrations by B3LYP-D4 in C-PCM water, in PySCF, 3 runs (30 to 31 atoms): 1,137 to 1,277 s each on 32 vCPUs (AMD EPYC).", "a search of outer waters by a learned potential (OrbMol-v2, with a cheap continuum), 3 runs (66 to 67 atoms): 1,116 to 1,990 s each on 32 vCPUs (AMD EPYC, Intel Xeon).", "relaxation with outer waters by B3LYP-D4 in C-PCM water, in PySCF, 3 runs (66 to 67 atoms): 1,883 to 2,517 s each on 32 vCPUs (AMD EPYC, Intel Xeon).", "vibrations with outer waters by B3LYP-D4 in C-PCM water, in PySCF, 12 runs (66 to 67 atoms): 2,951 to 5,461 s each on 32 vCPUs (AMD EPYC, Intel Xeon).", "def2-TZVPD single points in PySCF, in three functionals in SMD water, 3 runs (66 to 67 atoms): 1,878 to 2,119 s each on 32 vCPUs (AMD EPYC, Intel Xeon).", "vibrations by B3LYP-D4 in C-PCM water, in PySCF (24 atoms): 777 s on 16 vCPUs (AMD EPYC)."]}